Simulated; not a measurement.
{"material": "amorphous Ge₀.₆Al₀.₄O₁.₃₁N₀.₃₃ on 4H-SiC", "family": "amorphous insulators on GaN and silicon carbide", "design": {"channel": "4H-SiC", "host": "Ge", "guest": "Al", "share": 0.4, "nitrogen": 0.2}, "what": "one periodic stack of amorphous Ge₀.₆Al₀.₄O₁.₃₁N₀.₃₃ and 4H-SiC(0001), with two interfaces", "formula": "Al17C120Ge26H24N17O64Si120", "method": "Quenched from the melt with the learned potential PET-MAD, and partly relaxed in r²SCAN with the channel's inner planes held. The barriers use this stack's line-up, HSE06 edges for the channel, and dielectric-dependent PBE0 edges for the vibrating glass. The channel is two mirrored halves, whose backs are capped with hydrogen and face each other across a gap.", "check_against_measurements": {"summary": "Barriers for holes were compared with 18 photoemission values from three groups, mostly of simple oxides on GaN. A change of insulator within one group's values was 0.63 eV off, against 1.03 eV for predicting no change, but among the metal oxides alone it was hardly better than predicting no change. Barriers for electrons failed the same check (1.6 eV off, no better than no change), and oxynitrides, the interface's own dipole and the other properties are unchecked.", "properties": {"barrier for holes": {"bar": "missed, with an error in a change of 0.63 eV, where 0.5 was allowed and predicting no change gives 1.03", "least_change_taken_as_resolved": "0.65 eV"}}, "failed": {"barrier for electrons": "an error in a change of 1.63 eV, against a bar of 0.50 and 1.60 for predicting no change"}}, "known_limit": "Against 12 measured cases on GaN and SiC, ten of this method's conduction edges were within about 0.8 eV, as often high as low. MgO's was about 3 eV too low, and that of an oxide of Al and Ti 1.5 eV too high. So a change in the barrier for electrons between insulators was no better than predicting none.", "caveats": ["By our own rule, a cell is partly crystallised if its cations' strongest Bragg peak is over half a perfect crystal's. Glassy ones have 0.15 to 0.4 of it, and some lie between.", "The hybrid's gaps of these glasses can miss those of real films by about 2 eV either way. Silica's is 9.9 eV against a measured 8.9 (Afanas'ev and Stesmans, 2000), and MgO's barriers on GaN are 2.3 eV for holes and 0.1 for electrons, against a measured 1.2 and 2.8 (Supardan and colleagues, 2019)."], "quench_ps": 13.8, "partly_crystallised": false, "strongest_bragg_peak_of_the_cations": 0.204, "barriers_ev": {"electrons": -0.621, "holes": 2.998}, "r2scan_gap_at_one_k_point_ev": 1.189, "largest_force_left_ev_angstrom": 0.181, "structure_from_learned_potential": {"lattice_angstrom": [[9.228, 5.328, 0.0], [-9.228, 5.328, 0.0], [0.0, 0.0, 45.064]], "sites_fractional": [["Si", 0.9974, 0.5017, 0.6082], ["Si", 0.1665, 0.8346, 0.6054], ["Si", 0.0004, 0.9999, 0.6074], ["Si", 0.1663, 0.3378, 0.6093], ["Si", 0.3337, 0.6722, 0.6072], ["Si", 0.3296, 0.1667, 0.6075], ["Si", 0.4935, 0.4944, 0.6101], ["Si", 0.666, 0.8304, 0.6102], ["Si", 0.5041, 0.0034, 0.6087], ["Si", 0.6711, 0.3346, 0.608], ["Si", 0.8356, 0.6699, 0.6082], ["Si", 0.828, 0.1567, 0.61], ["C", 0.1644, 0.6669, 0.5931], ["C", 0.3348, 0.0019, 0.594], ["C", 0.1648, 0.1695, 0.5942], ["C", 0.3337, 0.5021, 0.5942], ["C", 0.504, 0.837, 0.5942], ["C", 0.5001, 0.3329, 0.5951], ["C", 0.6631, 0.6626, 0.5961], ["C", 0.8319, 0.9946, 0.5943], ["C", 0.6681, 0.1678, 0.5941], ["C", 0.8327, 0.5025, 0.594], ["C", 0.0001, 0.8339, 0.5931], ["C", 0.9959, 0.3312, 0.596], ["Si", 0.166, 0.6663, 0.5518], ["Si", 0.3341, 0.0005, 0.5521], ["Si", 0.166, 0.1675, 0.5524], ["Si", 0.3338, 0.5003, 0.5526], ["Si", 0.5016, 0.8344, 0.5526], ["Si", 0.5001, 0.3336, 0.5527], ["Si", 0.6653, 0.6658, 0.5531], ["Si", 0.8325, 0.9989, 0.5526], ["Si", 0.667, 0.1666, 0.5525], ["Si", 0.8331, 0.5004, 0.5523], ["Si", 0.9996, 0.8331, 0.5517], ["Si", 0.999, 0.3325, 0.5533], ["C", 0.1667, 0.5, 0.5384], ["C", 0.3333, 0.8333, 0.5384], ["C", 0.1667, 1.0, 0.5384], ["C", 0.3333, 0.3333, 0.5384], ["C", 0.5, 0.6667, 0.5384], ["C", 0.5, 0.1667, 0.5384], ["C", 0.6667, 0.5, 0.5384], ["C", 0.8333, 0.8333, 0.5384], ["C", 0.6667, 1.0, 0.5384], ["C", 0.8333, 0.3333, 0.5384], ["C", 0.0, 0.6667, 0.5384], ["C", 0.0, 0.1667, 0.5384], ["Si", 0.1667, 0.5, 0.4964], ["Si", 0.3333, 0.8333, 0.4964], ["Si", 0.1667, 1.0, 0.4964], ["Si", 0.3333, 0.3333, 0.4964], ["Si", 0.5, 0.6667, 0.4964], ["Si", 0.5, 0.1667, 0.4964], ["Si", 0.6667, 0.5, 0.4964], ["Si", 0.8333, 0.8333, 0.4964], ["Si", 0.6667, 1.0, 0.4964], ["Si", 0.8333, 0.3333, 0.4964], ["Si", 0.0, 0.6667, 0.4964], ["Si", 0.0, 0.1667, 0.4964], ["C", 0.1667, 0.6667, 0.4824], ["C", 0.3333, 0.0, 0.4824], ["C", 0.1667, 0.1667, 0.4824], ["C", 0.3333, 0.5, 0.4824], ["C", 0.5, 0.8333, 0.4824], ["C", 0.5, 0.3333, 0.4824], ["C", 0.6667, 0.6667, 0.4824], ["C", 0.8333, 0.0, 0.4824], ["C", 0.6667, 0.1667, 0.4824], ["C", 0.8333, 0.5, 0.4824], ["C", 0.0, 0.8333, 0.4824], ["C", 0.0, 0.3333, 0.4824], ["Si", 0.1667, 0.6667, 0.4405], ["Si", 0.3333, 0.0, 0.4405], ["Si", 0.1667, 0.1667, 0.4405], ["Si", 0.3333, 0.5, 0.4405], ["Si", 0.5, 0.8333, 0.4405], ["Si", 0.5, 0.3333, 0.4405], ["Si", 0.6667, 0.6667, 0.4405], ["Si", 0.8333, 0.0, 0.4405], ["Si", 0.6667, 0.1667, 0.4405], ["Si", 0.8333, 0.5, 0.4405], ["Si", 0.0, 0.8333, 0.4405], ["Si", 0.0, 0.3333, 0.4405], ["C", 1.0, 0.5, 0.4267], ["C", 0.1667, 0.8333, 0.4267], ["C", 0.0, 0.0, 0.4267], ["C", 0.1667, 0.3333, 0.4267], ["C", 0.3333, 0.6667, 0.4267], ["C", 0.3333, 0.1667, 0.4267], ["C", 0.5, 0.5, 0.4267], ["C", 0.6667, 0.8333, 0.4267], ["C", 0.5, 1.0, 0.4267], ["C", 0.6667, 0.3333, 0.4267], ["C", 0.8333, 0.6667, 0.4267], ["C", 0.8333, 0.1667, 0.4267], ["Si", 1.0, 0.5, 0.3846], ["Si", 0.1667, 0.8333, 0.3846], ["Si", 0.0, 0.0, 0.3846], ["Si", 0.1667, 0.3333, 0.3846], ["Si", 0.3333, 0.6667, 0.3846], ["Si", 0.3333, 0.1667, 0.3846], ["Si", 0.5, 0.5, 0.3846], ["Si", 0.6667, 0.8333, 0.3846], ["Si", 0.5, 1.0, 0.3846], ["Si", 0.6667, 0.3333, 0.3846], ["Si", 0.8333, 0.6667, 0.3846], ["Si", 0.8333, 0.1667, 0.3846], ["C", 0.1667, 0.6667, 0.3706], ["C", 0.3333, 0.0, 0.3706], ["C", 0.1667, 0.1667, 0.3706], ["C", 0.3333, 0.5, 0.3706], ["C", 0.5, 0.8333, 0.3706], ["C", 0.5, 0.3333, 0.3706], ["C", 0.6667, 0.6667, 0.3706], ["C", 0.8333, 0.0, 0.3706], ["C", 0.6667, 0.1667, 0.3706], ["C", 0.8333, 0.5, 0.3706], ["C", 0.0, 0.8333, 0.3706], ["C", 0.0, 0.3333, 0.3706], ["H", 0.1667, 0.6667, 0.3469], ["H", 0.3333, 0.0, 0.3469], ["H", 0.1667, 0.1667, 0.3469], ["H", 0.3333, 0.5, 0.3469], ["H", 0.5, 0.8333, 0.3469], ["H", 0.5, 0.3333, 0.3469], ["H", 0.6667, 0.6667, 0.3469], ["H", 0.8333, 0.0, 0.3469], ["H", 0.6667, 0.1667, 0.3469], ["H", 0.8333, 0.5, 0.3469], ["H", 0.0, 0.8333, 0.3469], ["H", 0.0, 0.3333, 0.3469], ["Si", 0.0017, 0.5055, 0.0009], ["Si", 0.1665, 0.8401, 0.9993], ["Si", 0.9996, 0.0033, 0.0012], ["Si", 0.1695, 0.3375, 0.9998], ["Si", 0.3306, 0.6712, 0.9981], ["Si", 0.3338, 0.1698, 0.9983], ["Si", 0.5002, 0.5057, 0.9991], ["Si", 0.6593, 0.8314, 0.0027], ["Si", 0.507, 0.0017, 0.9978], ["Si", 0.6712, 0.3365, 0.9986], ["Si", 0.8311, 0.6721, 0.9995], ["Si", 0.8339, 0.1692, 0.0004], ["C", 0.1664, 0.6725, 0.0134], ["C", 0.3378, 0.0045, 0.0122], ["C", 0.1682, 0.17, 0.0144], ["C", 0.3338, 0.5051, 0.0136], ["C", 0.4957, 0.8343, 0.0148], ["C", 0.5017, 0.3364, 0.0119], ["C", 0.6651, 0.6677, 0.0147], ["C", 0.8306, 0.001, 0.0137], ["C", 0.6683, 0.1701, 0.0139], ["C", 0.8332, 0.5048, 0.0136], ["C", 0.9988, 0.8354, 0.0143], ["C", 0.0015, 0.336, 0.0138], ["Si", 0.1669, 0.668, 0.0555], ["Si", 0.3346, 0.0011, 0.0548], ["Si", 0.1675, 0.1674, 0.0558], ["Si", 0.3336, 0.5012, 0.0554], ["Si", 0.4985, 0.8333, 0.056], ["Si", 0.5001, 0.3334, 0.0549], ["Si", 0.666, 0.6661, 0.0562], ["Si", 0.8329, 0.0005, 0.056], ["Si", 0.6665, 0.1672, 0.0555], ["Si", 0.8331, 0.5009, 0.0555], ["Si", 0.9999, 0.8332, 0.0558], ["Si", 0.0004, 0.3336, 0.0558], ["C", 0.1667, 0.5, 0.0697], ["C", 0.3333, 0.8333, 0.0697], ["C", 0.1667, 1.0, 0.0697], ["C", 0.3333, 0.3333, 0.0697], ["C", 0.5, 0.6667, 0.0697], ["C", 0.5, 0.1667, 0.0697], ["C", 0.6667, 0.5, 0.0697], ["C", 0.8333, 0.8333, 0.0697], ["C", 0.6667, 1.0, 0.0697], ["C", 0.8333, 0.3333, 0.0697], ["C", 0.0, 0.6667, 0.0697], ["C", 0.0, 0.1667, 0.0697], ["Si", 0.1667, 0.5, 0.1117], ["Si", 0.3333, 0.8333, 0.1117], ["Si", 0.1667, 1.0, 0.1117], ["Si", 0.3333, 0.3333, 0.1117], ["Si", 0.5, 0.6667, 0.1117], ["Si", 0.5, 0.1667, 0.1117], ["Si", 0.6667, 0.5, 0.1117], ["Si", 0.8333, 0.8333, 0.1117], ["Si", 0.6667, 1.0, 0.1117], ["Si", 0.8333, 0.3333, 0.1117], ["Si", 0.0, 0.6667, 0.1117], ["Si", 0.0, 0.1667, 0.1117], ["C", 0.1667, 0.6667, 0.1257], ["C", 0.3333, 0.0, 0.1257], ["C", 0.1667, 0.1667, 0.1257], ["C", 0.3333, 0.5, 0.1257], ["C", 0.5, 0.8333, 0.1257], ["C", 0.5, 0.3333, 0.1257], ["C", 0.6667, 0.6667, 0.1257], ["C", 0.8333, 0.0, 0.1257], ["C", 0.6667, 0.1667, 0.1257], ["C", 0.8333, 0.5, 0.1257], ["C", 0.0, 0.8333, 0.1257], ["C", 0.0, 0.3333, 0.1257], ["Si", 0.1667, 0.6667, 0.1676], ["Si", 0.3333, 0.0, 0.1676], ["Si", 0.1667, 0.1667, 0.1676], ["Si", 0.3333, 0.5, 0.1676], ["Si", 0.5, 0.8333, 0.1676], ["Si", 0.5, 0.3333, 0.1676], ["Si", 0.6667, 0.6667, 0.1676], ["Si", 0.8333, 0.0, 0.1676], ["Si", 0.6667, 0.1667, 0.1676], ["Si", 0.8333, 0.5, 0.1676], ["Si", 0.0, 0.8333, 0.1676], ["Si", 0.0, 0.3333, 0.1676], ["C", 1.0, 0.5, 0.1815], ["C", 0.1667, 0.8333, 0.1815], ["C", 0.0, 0.0, 0.1815], ["C", 0.1667, 0.3333, 0.1815], ["C", 0.3333, 0.6667, 0.1815], ["C", 0.3333, 0.1667, 0.1815], ["C", 0.5, 0.5, 0.1815], ["C", 0.6667, 0.8333, 0.1815], ["C", 0.5, 1.0, 0.1815], ["C", 0.6667, 0.3333, 0.1815], ["C", 0.8333, 0.6667, 0.1815], ["C", 0.8333, 0.1667, 0.1815], ["Si", 1.0, 0.5, 0.2235], ["Si", 0.1667, 0.8333, 0.2235], ["Si", 0.0, 0.0, 0.2235], ["Si", 0.1667, 0.3333, 0.2235], ["Si", 0.3333, 0.6667, 0.2235], ["Si", 0.3333, 0.1667, 0.2235], ["Si", 0.5, 0.5, 0.2235], ["Si", 0.6667, 0.8333, 0.2235], ["Si", 0.5, 1.0, 0.2235], ["Si", 0.6667, 0.3333, 0.2235], ["Si", 0.8333, 0.6667, 0.2235], ["Si", 0.8333, 0.1667, 0.2235], ["C", 0.1667, 0.6667, 0.2375], ["C", 0.3333, 0.0, 0.2375], ["C", 0.1667, 0.1667, 0.2375], ["C", 0.3333, 0.5, 0.2375], ["C", 0.5, 0.8333, 0.2375], ["C", 0.5, 0.3333, 0.2375], ["C", 0.6667, 0.6667, 0.2375], ["C", 0.8333, 0.0, 0.2375], ["C", 0.6667, 0.1667, 0.2375], ["C", 0.8333, 0.5, 0.2375], ["C", 0.0, 0.8333, 0.2375], ["C", 0.0, 0.3333, 0.2375], ["H", 0.1667, 0.6667, 0.2612], ["H", 0.3333, 0.0, 0.2612], ["H", 0.1667, 0.1667, 0.2612], ["H", 0.3333, 0.5, 0.2612], ["H", 0.5, 0.8333, 0.2612], ["H", 0.5, 0.3333, 0.2612], ["H", 0.6667, 0.6667, 0.2612], ["H", 0.8333, 0.0, 0.2612], ["H", 0.6667, 0.1667, 0.2612], ["H", 0.8333, 0.5, 0.2612], ["H", 0.0, 0.8333, 0.2612], ["H", 0.0, 0.3333, 0.2612], ["O", 0.1701, 0.8442, 0.643], ["Ge", 0.8426, 0.2295, 0.7116], ["O", 0.6612, 0.0739, 0.9059], ["N", 0.8862, 0.1753, 0.8122], ["O", 0.8365, 0.1763, 0.9634], ["Ge", 0.505, 0.4169, 0.8453], ["Al", 0.7093, 0.5878, 0.7255], ["O", 0.2348, 0.5523, 0.9026], ["O", 0.764, 0.8809, 0.9225], ["N", 0.3191, 0.1735, 0.9592], ["Al", 0.5424, 0.9222, 0.8805], ["Ge", 0.8551, 0.3418, 0.9482], ["Ge", 0.6702, 0.6853, 0.9439], ["O", 0.2226, 0.7435, 0.8023], ["N", 0.8157, 0.2481, 0.7506], ["Al", 0.5535, 0.747, 0.7281], ["Al", 0.3322, 0.8406, 0.6599], ["O", 0.685, 0.3363, 0.6445], ["Al", 0.3065, 0.71, 0.9253], ["O", 0.7334, 0.521, 0.6907], ["Ge", 0.3388, 0.3497, 0.9461], ["N", 0.5033, 0.0032, 0.6473], ["N", 0.2081, 0.8884, 0.7458], ["N", 0.3279, 0.684, 0.6441], ["O", 0.0863, 0.9825, 0.9109], ["O", 0.992, 0.5133, 0.6442], ["O", 0.1863, 0.3606, 0.6451], ["O", 0.623, 0.6616, 0.704], ["N", 0.5163, 0.4517, 0.8054], ["O", 0.8779, 0.7408, 0.7393], ["Ge", 0.1737, 0.0014, 0.77], ["O", 0.9972, 0.4979, 0.9647], ["O", 0.3215, 0.1661, 0.6436], ["O", 0.215, 0.7928, 0.909], ["O", 0.1847, 0.3443, 0.9635], ["O", 0.8216, 0.6119, 0.794], ["O", 0.815, 0.6826, 0.9632], ["Ge", 0.6608, 0.4381, 0.7864], ["O", 0.6904, 0.5118, 0.8541], ["Al", 0.7375, 0.9839, 0.8193], ["Al", 0.9753, 0.8989, 0.8353], ["N", 0.1446, 0.9033, 0.8479], ["N", 0.5893, 0.9663, 0.7936], ["O", 0.9186, 0.1156, 0.7039], ["Al", 0.0197, 0.6706, 0.7889], ["O", 0.5358, 0.9961, 0.9628], ["Ge", 0.1712, 0.5673, 0.8243], ["O", 0.0231, 0.8506, 0.7909], ["O", 0.8633, 0.8274, 0.8693], ["O", 0.4853, 0.2424, 0.6904], ["Ge", 0.0737, 0.1038, 0.7115], ["Ge", 0.4125, 0.8061, 0.7895], ["O", 0.573, 0.8813, 0.7032], ["Al", 0.8173, 0.7766, 0.778], ["Ge", 0.2602, 0.4246, 0.7229], ["Ge", 0.841, 0.3177, 0.8189], ["O", 0.4335, 0.5207, 0.8606], ["O", 0.6844, 0.1414, 0.6907], ["Al", 0.9837, 0.4232, 0.7583], ["O", 0.3617, 0.6221, 0.8063], ["Al", 0.5767, 0.183, 0.668], ["O", 0.6962, 0.338, 0.9622], ["N", 0.4803, 0.4894, 0.651], ["Al", 0.6644, 0.6379, 0.667], ["Ge", 0.0146, 0.8434, 0.6621], ["O", 0.6371, 0.4404, 0.7489], ["Al", 0.6332, 0.943, 0.9378], ["Ge", 0.2135, 0.8201, 0.8714], ["Ge", 0.384, 0.917, 0.7298], ["Ge", 0.3773, 0.4711, 0.7883], ["Ge", 0.7733, 0.6436, 0.8817], ["N", 0.9139, 0.3507, 0.9111], ["O", 0.4014, 0.235, 0.8531], ["O", 0.319, 0.6779, 0.9626], ["Ge", 0.6461, 0.1392, 0.7706], ["N", 0.8338, 0.3281, 0.8585], ["O", 0.1621, 0.8596, 0.9632], ["O", 0.0533, 0.9372, 0.6973], ["N", 0.2421, 0.2705, 0.7014], ["O", 0.1033, 0.3855, 0.7405], ["O", 0.4003, 0.5054, 0.7504], ["Al", 0.2654, 0.0879, 0.8342], ["N", 0.0031, 0.4806, 0.8012], ["O", 0.0954, 0.098, 0.833], ["O", 0.3327, 0.5698, 0.699], ["O", 0.0165, 0.6044, 0.7513], ["O", 0.8015, 0.1146, 0.6445], ["O", 0.0218, 0.6948, 0.6894], ["O", 0.4896, 0.8127, 0.9131], ["O", 0.0103, 0.9896, 0.6434], ["O", 0.3897, 0.8735, 0.8588], ["O", 0.1081, 0.6169, 0.8576], ["O", 0.9476, 0.1264, 0.8843], ["Ge", 0.8792, 0.5129, 0.673], ["O", 0.1996, 0.3309, 0.7938], ["Al", 0.3179, 0.5295, 0.6609], ["O", 0.9156, 0.6199, 0.8939], ["Ge", 0.2822, 0.4457, 0.8839], ["N", 0.5024, 0.5132, 0.9604], ["O", 0.6631, 0.8165, 0.6477], ["O", 0.3043, 0.1022, 0.7956], ["O", 0.0818, 0.0759, 0.7506], ["O", 0.004, 0.0065, 0.9653], ["Ge", 0.8237, 0.1875, 0.8858], ["Al", 0.9204, 0.9647, 0.9003], ["Al", 0.6584, 0.9762, 0.6689], ["O", 0.4024, 0.7744, 0.7497], ["O", 0.9231, 0.4093, 0.6983], ["O", 0.6438, 0.6007, 0.9087], ["O", 0.821, 0.8757, 0.8118], ["N", 0.8455, 0.6831, 0.647], ["N", 0.6748, 0.2821, 0.7993], ["Ge", 0.9477, 0.4825, 0.8824], ["O", 0.3098, 0.8774, 0.6955], ["O", 0.636, 0.8129, 0.9664], ["Ge", 0.0445, 0.7566, 0.7265], ["O", 0.6585, 0.7456, 0.7595], ["Ge", 0.3803, 0.298, 0.6721], ["Ge", 0.1514, 0.0055, 0.9465], ["Ge", 0.0703, 0.2404, 0.822], ["O", 0.6849, 0.9792, 0.8556], ["O", 0.2982, 0.3251, 0.9074], ["O", 0.5014, 0.085, 0.7454], ["O", 0.1545, 0.3998, 0.8479]]}, "structure_after_r2scan": {"lattice_angstrom": [[9.228, 5.328, 0.0], [-9.228, 5.328, 0.0], [0.0, 0.0, 45.064]], "sites_fractional": [["Si", 0.9948, 0.4976, 0.6084], ["Si", 0.1648, 0.8324, 0.6052], ["Si", 0.9997, 0.0016, 0.6068], ["Si", 0.1683, 0.3376, 0.6096], ["Si", 0.3328, 0.67, 0.608], ["Si", 0.3288, 0.1636, 0.6067], ["Si", 0.495, 0.4921, 0.6096], ["Si", 0.6648, 0.832, 0.6092], ["Si", 0.5028, 0.0017, 0.6077], ["Si", 0.6672, 0.3301, 0.6078], ["Si", 0.8335, 0.6682, 0.6084], ["Si", 0.8302, 0.1603, 0.609], ["C", 0.1627, 0.6643, 0.5939], ["C", 0.3329, 0.999, 0.5937], ["C", 0.1654, 0.1695, 0.5942], ["C", 0.3346, 0.5016, 0.5947], ["C", 0.5006, 0.8344, 0.5938], ["C", 0.4986, 0.3302, 0.5946], ["C", 0.6627, 0.6624, 0.5961], ["C", 0.832, 0.9964, 0.5938], ["C", 0.6678, 0.1665, 0.5935], ["C", 0.831, 0.5002, 0.5944], ["C", 0.9989, 0.8333, 0.5935], ["C", 0.9983, 0.3316, 0.5958], ["Si", 0.1658, 0.6658, 0.5521], ["Si", 0.3338, 0.9999, 0.5519], ["Si", 0.1662, 0.1678, 0.5523], ["Si", 0.3341, 0.5005, 0.5526], ["Si", 0.5006, 0.8337, 0.5523], ["Si", 0.4998, 0.3331, 0.5524], ["Si", 0.6652, 0.6655, 0.553], ["Si", 0.8327, 0.9993, 0.5523], ["Si", 0.6669, 0.1664, 0.5522], ["Si", 0.8329, 0.5, 0.5524], ["Si", 0.9994, 0.8329, 0.5518], ["Si", 0.9996, 0.3326, 0.553], ["C", 0.1667, 0.5, 0.5384], ["C", 0.3333, 0.8333, 0.5384], ["C", 0.1667, 1.0, 0.5384], ["C", 0.3333, 0.3333, 0.5384], ["C", 0.5, 0.6667, 0.5384], ["C", 0.5, 0.1667, 0.5384], ["C", 0.6667, 0.5, 0.5384], ["C", 0.8333, 0.8333, 0.5384], ["C", 0.6667, 1.0, 0.5384], ["C", 0.8333, 0.3333, 0.5384], ["C", 0.0, 0.6667, 0.5384], ["C", 0.0, 0.1667, 0.5384], ["Si", 0.1667, 0.5, 0.4964], ["Si", 0.3333, 0.8333, 0.4964], ["Si", 0.1667, 1.0, 0.4964], ["Si", 0.3333, 0.3333, 0.4964], ["Si", 0.5, 0.6667, 0.4964], ["Si", 0.5, 0.1667, 0.4964], ["Si", 0.6667, 0.5, 0.4964], ["Si", 0.8333, 0.8333, 0.4964], ["Si", 0.6667, 1.0, 0.4964], ["Si", 0.8333, 0.3333, 0.4964], ["Si", 0.0, 0.6667, 0.4964], ["Si", 0.0, 0.1667, 0.4964], ["C", 0.1667, 0.6667, 0.4824], ["C", 0.3333, 0.0, 0.4824], ["C", 0.1667, 0.1667, 0.4824], ["C", 0.3333, 0.5, 0.4824], ["C", 0.5, 0.8333, 0.4824], ["C", 0.5, 0.3333, 0.4824], ["C", 0.6667, 0.6667, 0.4824], ["C", 0.8333, 0.0, 0.4824], ["C", 0.6667, 0.1667, 0.4824], ["C", 0.8333, 0.5, 0.4824], ["C", 0.0, 0.8333, 0.4824], ["C", 0.0, 0.3333, 0.4824], ["Si", 0.1667, 0.6667, 0.4405], ["Si", 0.3333, 0.0, 0.4405], ["Si", 0.1667, 0.1667, 0.4405], ["Si", 0.3333, 0.5, 0.4405], ["Si", 0.5, 0.8333, 0.4405], ["Si", 0.5, 0.3333, 0.4405], ["Si", 0.6667, 0.6667, 0.4405], ["Si", 0.8333, 0.0, 0.4405], ["Si", 0.6667, 0.1667, 0.4405], ["Si", 0.8333, 0.5, 0.4405], ["Si", 0.0, 0.8333, 0.4405], ["Si", 0.0, 0.3333, 0.4405], ["C", 1.0, 0.5, 0.4267], ["C", 0.1667, 0.8333, 0.4267], ["C", 0.0, 0.0, 0.4267], ["C", 0.1667, 0.3333, 0.4267], ["C", 0.3333, 0.6667, 0.4267], ["C", 0.3333, 0.1667, 0.4267], ["C", 0.5, 0.5, 0.4267], ["C", 0.6667, 0.8333, 0.4267], ["C", 0.5, 1.0, 0.4267], ["C", 0.6667, 0.3333, 0.4267], ["C", 0.8333, 0.6667, 0.4267], ["C", 0.8333, 0.1667, 0.4267], ["Si", 1.0, 0.5, 0.3846], ["Si", 0.1667, 0.8333, 0.3846], ["Si", 0.0, 0.0, 0.3846], ["Si", 0.1667, 0.3333, 0.3846], ["Si", 0.3333, 0.6667, 0.3846], ["Si", 0.3333, 0.1667, 0.3846], ["Si", 0.5, 0.5, 0.3846], ["Si", 0.6667, 0.8333, 0.3846], ["Si", 0.5, 1.0, 0.3846], ["Si", 0.6667, 0.3333, 0.3846], ["Si", 0.8333, 0.6667, 0.3846], ["Si", 0.8333, 0.1667, 0.3846], ["C", 0.1667, 0.6667, 0.3706], ["C", 0.3333, 0.0, 0.3706], ["C", 0.1667, 0.1667, 0.3706], ["C", 0.3333, 0.5, 0.3706], ["C", 0.5, 0.8333, 0.3706], ["C", 0.5, 0.3333, 0.3706], ["C", 0.6667, 0.6667, 0.3706], ["C", 0.8333, 0.0, 0.3706], ["C", 0.6667, 0.1667, 0.3706], ["C", 0.8333, 0.5, 0.3706], ["C", 0.0, 0.8333, 0.3706], ["C", 0.0, 0.3333, 0.3706], ["H", 0.1667, 0.6667, 0.3469], ["H", 0.3333, 0.0, 0.3469], ["H", 0.1667, 0.1667, 0.3469], ["H", 0.3333, 0.5, 0.3469], ["H", 0.5, 0.8333, 0.3469], ["H", 0.5, 0.3333, 0.3469], ["H", 0.6667, 0.6667, 0.3469], ["H", 0.8333, 0.0, 0.3469], ["H", 0.6667, 0.1667, 0.3469], ["H", 0.8333, 0.5, 0.3469], ["H", 0.0, 0.8333, 0.3469], ["H", 0.0, 0.3333, 0.3469], ["Si", 0.0028, 0.5037, 0.0014], ["Si", 0.167, 0.8368, 0.9997], ["Si", 1.0, 0.0007, 0.0012], ["Si", 0.1704, 0.3347, 1.0], ["Si", 0.331, 0.6672, 0.999], ["Si", 0.3336, 0.1653, 0.9991], ["Si", 0.501, 0.5032, 0.9995], ["Si", 0.661, 0.8287, 0.0028], ["Si", 0.5075, 0.998, 0.9978], ["Si", 0.6714, 0.3339, 0.9991], ["Si", 0.8324, 0.6692, 1.0], ["Si", 0.8345, 0.1663, 0.001], ["C", 0.1671, 0.6702, 0.0137], ["C", 0.3385, 0.001, 0.0123], ["C", 0.1681, 0.1672, 0.0145], ["C", 0.3344, 0.5021, 0.0138], ["C", 0.4971, 0.8315, 0.0147], ["C", 0.5019, 0.3338, 0.012], ["C", 0.6662, 0.6654, 0.0148], ["C", 0.8314, 0.9985, 0.0138], ["C", 0.668, 0.1671, 0.0138], ["C", 0.834, 0.5024, 0.0138], ["C", 0.9996, 0.8335, 0.0143], ["C", 0.0026, 0.3341, 0.0139], ["Si", 0.1668, 0.6676, 0.0557], ["Si", 0.3348, 0.0004, 0.055], ["Si", 0.1672, 0.1669, 0.0559], ["Si", 0.3337, 0.5006, 0.0556], ["Si", 0.4987, 0.8328, 0.056], ["Si", 0.5001, 0.333, 0.0551], ["Si", 0.666, 0.6657, 0.0563], ["Si", 0.833, 1.0, 0.0561], ["Si", 0.6663, 0.1665, 0.0556], ["Si", 0.8332, 0.5005, 0.0557], ["Si", 0.9999, 0.8329, 0.0559], ["Si", 0.0007, 0.3333, 0.0559], ["C", 0.1667, 0.5, 0.0697], ["C", 0.3333, 0.8333, 0.0697], ["C", 0.1667, 1.0, 0.0697], ["C", 0.3333, 0.3333, 0.0697], ["C", 0.5, 0.6667, 0.0697], ["C", 0.5, 0.1667, 0.0697], ["C", 0.6667, 0.5, 0.0697], ["C", 0.8333, 0.8333, 0.0697], ["C", 0.6667, 1.0, 0.0697], ["C", 0.8333, 0.3333, 0.0697], ["C", 0.0, 0.6667, 0.0697], ["C", 0.0, 0.1667, 0.0697], ["Si", 0.1667, 0.5, 0.1117], ["Si", 0.3333, 0.8333, 0.1117], ["Si", 0.1667, 1.0, 0.1117], ["Si", 0.3333, 0.3333, 0.1117], ["Si", 0.5, 0.6667, 0.1117], ["Si", 0.5, 0.1667, 0.1117], ["Si", 0.6667, 0.5, 0.1117], ["Si", 0.8333, 0.8333, 0.1117], ["Si", 0.6667, 1.0, 0.1117], ["Si", 0.8333, 0.3333, 0.1117], ["Si", 0.0, 0.6667, 0.1117], ["Si", 0.0, 0.1667, 0.1117], ["C", 0.1667, 0.6667, 0.1257], ["C", 0.3333, 0.0, 0.1257], ["C", 0.1667, 0.1667, 0.1257], ["C", 0.3333, 0.5, 0.1257], ["C", 0.5, 0.8333, 0.1257], ["C", 0.5, 0.3333, 0.1257], ["C", 0.6667, 0.6667, 0.1257], ["C", 0.8333, 0.0, 0.1257], ["C", 0.6667, 0.1667, 0.1257], ["C", 0.8333, 0.5, 0.1257], ["C", 0.0, 0.8333, 0.1257], ["C", 0.0, 0.3333, 0.1257], ["Si", 0.1667, 0.6667, 0.1676], ["Si", 0.3333, 0.0, 0.1676], ["Si", 0.1667, 0.1667, 0.1676], ["Si", 0.3333, 0.5, 0.1676], ["Si", 0.5, 0.8333, 0.1676], ["Si", 0.5, 0.3333, 0.1676], ["Si", 0.6667, 0.6667, 0.1676], ["Si", 0.8333, 0.0, 0.1676], ["Si", 0.6667, 0.1667, 0.1676], ["Si", 0.8333, 0.5, 0.1676], ["Si", 0.0, 0.8333, 0.1676], ["Si", 0.0, 0.3333, 0.1676], ["C", 1.0, 0.5, 0.1815], ["C", 0.1667, 0.8333, 0.1815], ["C", 0.0, 0.0, 0.1815], ["C", 0.1667, 0.3333, 0.1815], ["C", 0.3333, 0.6667, 0.1815], ["C", 0.3333, 0.1667, 0.1815], ["C", 0.5, 0.5, 0.1815], ["C", 0.6667, 0.8333, 0.1815], ["C", 0.5, 1.0, 0.1815], ["C", 0.6667, 0.3333, 0.1815], ["C", 0.8333, 0.6667, 0.1815], ["C", 0.8333, 0.1667, 0.1815], ["Si", 1.0, 0.5, 0.2235], ["Si", 0.1667, 0.8333, 0.2235], ["Si", 0.0, 0.0, 0.2235], ["Si", 0.1667, 0.3333, 0.2235], ["Si", 0.3333, 0.6667, 0.2235], ["Si", 0.3333, 0.1667, 0.2235], ["Si", 0.5, 0.5, 0.2235], ["Si", 0.6667, 0.8333, 0.2235], ["Si", 0.5, 1.0, 0.2235], ["Si", 0.6667, 0.3333, 0.2235], ["Si", 0.8333, 0.6667, 0.2235], ["Si", 0.8333, 0.1667, 0.2235], ["C", 0.1667, 0.6667, 0.2375], ["C", 0.3333, 0.0, 0.2375], ["C", 0.1667, 0.1667, 0.2375], ["C", 0.3333, 0.5, 0.2375], ["C", 0.5, 0.8333, 0.2375], ["C", 0.5, 0.3333, 0.2375], ["C", 0.6667, 0.6667, 0.2375], ["C", 0.8333, 0.0, 0.2375], ["C", 0.6667, 0.1667, 0.2375], ["C", 0.8333, 0.5, 0.2375], ["C", 0.0, 0.8333, 0.2375], ["C", 0.0, 0.3333, 0.2375], ["H", 0.1667, 0.6667, 0.2612], ["H", 0.3333, 0.0, 0.2612], ["H", 0.1667, 0.1667, 0.2612], ["H", 0.3333, 0.5, 0.2612], ["H", 0.5, 0.8333, 0.2612], ["H", 0.5, 0.3333, 0.2612], ["H", 0.6667, 0.6667, 0.2612], ["H", 0.8333, 0.0, 0.2612], ["H", 0.6667, 0.1667, 0.2612], ["H", 0.8333, 0.5, 0.2612], ["H", 0.0, 0.8333, 0.2612], ["H", 0.0, 0.3333, 0.2612], ["O", 0.1647, 0.8383, 0.6434], ["Ge", 0.8368, 0.1874, 0.713], ["O", 0.662, 0.0441, 0.9038], ["N", 0.8847, 0.1378, 0.8152], ["O", 0.8388, 0.1736, 0.964], ["Ge", 0.5094, 0.3901, 0.8457], ["Al", 0.7209, 0.5736, 0.7289], ["O", 0.2386, 0.5285, 0.903], ["O", 0.7619, 0.8556, 0.9215], ["N", 0.3199, 0.1658, 0.9598], ["Al", 0.548, 0.8812, 0.8801], ["Ge", 0.8567, 0.3389, 0.9499], ["Ge", 0.6732, 0.6748, 0.9437], ["O", 0.2261, 0.7062, 0.8038], ["N", 0.8184, 0.21, 0.752], ["Al", 0.5425, 0.6944, 0.728], ["Al", 0.3285, 0.8376, 0.6598], ["O", 0.669, 0.3252, 0.6441], ["Al", 0.3048, 0.6857, 0.9261], ["O", 0.7661, 0.501, 0.6932], ["Ge", 0.342, 0.3411, 0.947], ["N", 0.5029, 0.0007, 0.6465], ["N", 0.2279, 0.8486, 0.747], ["N", 0.3275, 0.6787, 0.6456], ["O", 0.0879, 0.9676, 0.9113], ["O", 0.985, 0.495, 0.6447], ["O", 0.1954, 0.3609, 0.6455], ["O", 0.6291, 0.6258, 0.7032], ["N", 0.5224, 0.4215, 0.8056], ["O", 0.9001, 0.7156, 0.7398], ["Ge", 0.19, 0.9658, 0.769], ["O", 0.9996, 0.497, 0.9649], ["O", 0.3205, 0.1522, 0.6431], ["O", 0.2133, 0.7651, 0.9089], ["O", 0.1882, 0.3398, 0.9635], ["O", 0.8305, 0.5786, 0.7953], ["O", 0.8175, 0.6756, 0.9636], ["Ge", 0.6673, 0.4061, 0.7868], ["O", 0.6941, 0.4856, 0.8549], ["Al", 0.7388, 0.9395, 0.8202], ["Al", 0.9841, 0.868, 0.8351], ["N", 0.1536, 0.8748, 0.8476], ["N", 0.5923, 0.9285, 0.7947], ["O", 0.9107, 0.073, 0.7057], ["Al", 0.0269, 0.6356, 0.7903], ["O", 0.5366, 0.9894, 0.9626], ["Ge", 0.175, 0.5312, 0.8252], ["O", 0.0359, 0.8173, 0.7908], ["O", 0.8729, 0.8043, 0.869], ["O", 0.4896, 0.2454, 0.6907], ["Ge", 0.0747, 0.0731, 0.7118], ["Ge", 0.4131, 0.7693, 0.7904], ["O", 0.5613, 0.8533, 0.7096], ["Al", 0.8344, 0.7445, 0.7779], ["Ge", 0.261, 0.3952, 0.7232], ["Ge", 0.8434, 0.2838, 0.8206], ["O", 0.4372, 0.4944, 0.8606], ["O", 0.6778, 0.1185, 0.6915], ["Al", 0.9862, 0.3849, 0.7602], ["O", 0.3627, 0.5841, 0.8069], ["Al", 0.5737, 0.1762, 0.6685], ["O", 0.6968, 0.3351, 0.9624], ["N", 0.4846, 0.4768, 0.6511], ["Al", 0.6745, 0.574, 0.6694], ["Ge", 0.0067, 0.8445, 0.6595], ["O", 0.6558, 0.4134, 0.7491], ["Al", 0.6251, 0.9251, 0.9385], ["Ge", 0.2207, 0.7929, 0.8713], ["Ge", 0.4195, 0.8848, 0.7272], ["Ge", 0.3792, 0.434, 0.7886], ["Ge", 0.7757, 0.6215, 0.8819], ["N", 0.9133, 0.3376, 0.913], ["O", 0.4055, 0.2081, 0.8532], ["O", 0.3186, 0.6678, 0.9635], ["Ge", 0.6494, 0.1022, 0.7726], ["N", 0.8398, 0.3039, 0.8599], ["O", 0.1631, 0.8536, 0.9635], ["O", 0.0544, 0.9107, 0.696], ["N", 0.233, 0.245, 0.7001], ["O", 0.1127, 0.3547, 0.7438], ["O", 0.4047, 0.4675, 0.7504], ["Al", 0.2724, 0.0597, 0.834], ["N", 0.007, 0.4434, 0.8027], ["O", 0.1003, 0.0664, 0.8341], ["O", 0.3472, 0.5503, 0.7011], ["O", 0.0215, 0.5652, 0.7532], ["O", 0.8096, 0.1318, 0.6441], ["O", 0.0582, 0.6632, 0.6924], ["O", 0.4881, 0.7878, 0.9143], ["O", 0.0106, 0.9955, 0.6432], ["O", 0.3947, 0.8395, 0.8589], ["O", 0.1119, 0.5871, 0.8577], ["O", 0.9463, 0.1051, 0.8846], ["Ge", 0.9179, 0.4918, 0.6796], ["O", 0.2031, 0.2953, 0.7957], ["Al", 0.3322, 0.5286, 0.6614], ["O", 0.9229, 0.6026, 0.8927], ["Ge", 0.2876, 0.4227, 0.8843], ["N", 0.504, 0.5081, 0.9604], ["O", 0.6626, 0.8354, 0.6456], ["O", 0.3112, 0.0733, 0.7956], ["O", 0.0974, 0.044, 0.75], ["O", 0.0048, 0.0023, 0.9651], ["Ge", 0.8322, 0.1752, 0.8894], ["Al", 0.9202, 0.9415, 0.8999], ["Al", 0.662, 0.982, 0.6634], ["O", 0.4031, 0.7276, 0.7518], ["O", 0.9441, 0.3679, 0.7002], ["O", 0.65, 0.5773, 0.9095], ["O", 0.8332, 0.8444, 0.8103], ["N", 0.8427, 0.6848, 0.6472], ["N", 0.6801, 0.2494, 0.8002], ["Ge", 0.9527, 0.4635, 0.8826], ["O", 0.336, 0.8924, 0.6953], ["O", 0.6407, 0.8071, 0.9664], ["Ge", 0.0639, 0.7197, 0.7287], ["O", 0.6713, 0.6923, 0.7569], ["Ge", 0.3741, 0.2835, 0.6708], ["Ge", 0.1522, 0.9989, 0.947], ["Ge", 0.0712, 0.2058, 0.8236], ["O", 0.6745, 0.8968, 0.8552], ["O", 0.3036, 0.3052, 0.9083], ["O", 0.5061, 0.0481, 0.7477], ["O", 0.1575, 0.3685, 0.8489]]}, "definitions": "The barrier for holes is the channel's valence edge less the insulator's, and that for electrons is the insulator's conduction edge less the channel's. By our own rule, the glass's valence edge passes over one filled level for every 20 anions, which in oxides usually puts it 0.2 to 0.7 eV under the highest, and with nitrogen can put it further. Its conduction edge passes over up to as many empty levels that are spread over fewer than ten atoms.", "run_times": ["r²SCAN and HSE06 on the channel's crystal (8 atoms): 8 s on 16 vCPUs (Intel Xeon).", "melt, quench and vibrations of the glass with PET-MAD, 6 runs (119 atoms): 2,184 to 2,567 s each on 4 vCPUs (AMD EPYC).", "r²SCAN relaxation of the glass in the DFT code, 6 runs (119 atoms): 237 to 521 s each on 16 vCPUs (Intel Xeon).", "levels of the glass in the DFT code, once with HSE06 and twice with dielectric-dependent PBE0, 6 runs (119 atoms): 256 to 928 s each on 16 vCPUs (AMD EPYC, Intel Xeon).", "melt and quench of the insulator on the channel with PET-MAD, 10 runs (292 atoms): 1,100 to 2,291 s each on 16 vCPUs (AMD EPYC).", "r²SCAN relaxation of the stack in the DFT code, 10 runs (388 atoms): 215 to 598 s each on 16 vCPUs (AMD EPYC, Intel Xeon)."]}